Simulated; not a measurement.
{"formula": "BaCrF6", "space_group": "C2/m", "property": "Bader charges", "method": {"name": "r²SCAN+U (U = 1 eV on Cr), with Bader's analysis of the density", "program": "our DFT code", "known_error": "In our tests on over 100 crystals, our DFT code's and VASP's mean charges of an element differed by 0.01 e in the median, and by about 0.3 e at most, in perchlorates, where our DFT code's match a calculation with all the electrons."}, "notes": ["A Bader charge is not an oxidation state: in a salt it's usually smaller, and in an alloy it also counts how the atoms share the space.", "Our own script averages the atoms' charges, and gives any maximum of the density on a bond between two like atoms of a non-metal or metalloid to those atoms.", "The remaining notes are on the crystal's structure and ground state.", "In our tests on five chlorides and bromides, the gap in r²SCAN with a U was up to 1.5 eV too narrow. We have tested no fluoride, whose gap may be several eV too narrow.", "r²SCAN+U can choose the wrong magnetic order, or give one to a crystal that really has none.", "With a U, an order of the d orbitals can distort a crystal far more than it really does."], "caution": "The crystal's structure or ground state is in some doubt; see the notes after the results.", "values": {"mean_charges_e": {"Ba": 1.79, "Cr": 2.33, "F": -0.69}, "mean_basin_volumes_Å3": {"Ba": 22.8, "Cr": 6.3, "F": 13.7}}, "structure": {"cell": {"a": 6.433, "b": 7.429, "c": 4.774, "beta": 102.79}, "sites": [["Ba", "2a", 0, 0, 0], ["Cr", "2d", 0, 0.5, 0.5], ["F", "4i", 0.2289, 0, 0.577], ["F", "8j", 0.0949, 0.3299, 0.7697]], "relaxed_in": "r²SCAN+U (U = 1 eV on Cr)", "starting_structure": "a measured one from the Crystallography Open Database"}, "ground_state": {"method": "r²SCAN+U", "program": "our DFT code", "energy_above_hull_meV_per_atom": 0, "magnetic_order": "ferromagnetic", "kind_of_order_is_decided_in_this_method": false}, "notes_on_the_results": {"notes": ["The remaining notes are on the crystal's structure and ground state.", "The crystal's relaxation began in space group R-3m with 8 atoms in the primitive cell, and didn't keep that symmetry.", "Learned potentials relaxed some other structures of this formula and put them higher, and DFT didn't calculate them, so one may still be lower.", "The magnetic order is undecided, since the lowest states are too close to rank with confidence.", "The gap depends on the order: in r²SCAN+U and on the same k-points, another state, with opposed spins and no net moment, has a gap that is 0.10 eV wider."]}, "run_times": {"this_property": ["Our DFT code, r²SCAN+U single point with Bader charges (8 atoms, 384 k-points, spin-polarised): 40 s on 16 vCPUs (Intel Xeon)."]}}